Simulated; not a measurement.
{"formula": "LaBr3", "space_group": "P6_3/m", "property": "the gap, split-off energies, and Rashba and valley splittings of an insulator", "method": {"name": "a study of the band edges with spin–orbit coupling, starting from the crystal as relaxed in r²SCAN+rVV10", "program": "dft", "settings": {"functional": "r2SCAN"}, "run_in": "r²SCAN with spin–orbit coupling", "as_run": ["The DFT code calculated the crystal again in r²SCAN with spin–orbit coupling, self-consistently and with no atom moved."], "in_general": "The DFT code finds the band edges self-consistently with spin–orbit coupling, on the ground state's structure. A Rashba or other linear coefficient is half the slope at which the spins' branches part, from where time reversal joins them. In r²SCAN, split-off energies lie typically 5% under the measurements in Carrier and Wei (arXiv:cond-mat/0403409). One giant Rashba splitting matches Sakano's photoemission (arXiv:1205.3005). The gaps are too narrow. The DFT code gives the levels and spins. Our own scripts take their differences and slopes, and take the crystal field out of a split-off energy by Hopfield's model."}, "notes": ["The DFT code calculated the crystal again in r²SCAN with spin–orbit coupling, self-consistently and with no atom moved.", "The crystal has an inversion, which with time reversal keeps every level twofold, so no band's spins are split."], "values": {"band_gap_with_spin–orbit_coupling_in_r²SCAN_in_eV": 3.39, "split-off_energy_of_the_valence_edge_in_r²SCAN_in_eV": null, "spin_splitting_at_the_valence_edge_in_r²SCAN_in_meV": 0, "linear_coefficient_of_the_valence_edge's_spin_splitting_in_r²SCAN_in_eV_Å": 0, "share_of_Rashba's_pattern_in_the_valence_edge's_spins_in_r²SCAN_in_%": 0, "share_of_the_valence_edge's_spins_on_one_axis_in_r²SCAN_in_%": null, "overall_share_of_the_valence_edge's_spins_on_one_axis_in_r²SCAN_in_%": null, "split-off_energy_of_the_conduction_edge_in_r²SCAN_in_eV": null, "spin_splitting_at_the_conduction_edge_in_r²SCAN_in_meV": 0, "linear_coefficient_of_the_conduction_edge's_spin_splitting_in_r²SCAN_in_eV_Å": 0, "share_of_Rashba's_pattern_in_the_conduction_edge's_spins_in_r²SCAN_in_%": 0, "share_of_the_conduction_edge's_spins_on_one_axis_in_r²SCAN_in_%": null, "overall_share_of_the_conduction_edge's_spins_on_one_axis_in_r²SCAN_in_%": null, "valley_splitting_of_the_valence_edge_in_r²SCAN_in_meV": 0}, "structure": {"cell": {"a": 7.964, "c": 4.509}, "sites": [["La", "2c", "1/3", "2/3", 0.25], ["Br", "6h", 0.3841, 0.086, 0.25]], "relaxed_in": "r²SCAN+rVV10", "starting_structure": "a measured one from the Crystallography Open Database"}, "notes_on_the_results": {"notes": ["Band gap with the coupling: 3.39 eV, indirect, from Γ to a point near k = (0, 0, 0.33), against 3.61 eV without it. At the valence edge's k-point the direct gap is only 13 meV wider. Here k is in the reciprocal axes of the conventional cell.", "Without the coupling, the valence edge at Γ has three levels within 94 meV. With it, the second pair of levels there lies 47 meV lower than the first, and the third 625 meV lower. The closest fit to one threefold level has a split-off energy of 596 meV. That doesn't count as a value, since without the coupling another level lies 524 meV lower, and the coupling here may be strong enough to mingle the two.", "Without the coupling, the conduction edge isn't a threefold level that lies clear of the other bands, so it gets no split-off energy."]}, "run_times": {"this_calculation": ["r²SCAN single point, 2 runs (8 atoms): 11 s (200 k-points) and 13 s (45 k-points) on 4 vCPUs (Intel Xeon).", "r²SCAN single point with band energies, 2 runs (8 atoms, 45 k-points): 6 s (bands at 9 k-points) and 22 s (bands at 57 k-points) on 4 vCPUs (Intel Xeon).", "r²SCAN+SOC single point with band energies (8 atoms, 45 k-points, with a search for the band edges over many further k-points): 5 s on 16 vCPUs (AMD EPYC).", "Together these used 4.8 vCPU-minutes."]}}